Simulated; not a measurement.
{"formula": "KYP2O7", "space_group": "P2_1/c", "property": "Bader charges", "method": {"name": "r²SCAN, with Bader's analysis of the density", "program": "our DFT code", "known_error": "In our tests on over 100 crystals, our DFT code's and VASP's mean charges of an element differed by 0.01 e in the median, and by about 0.3 e at most, in perchlorates, where our DFT code's match a calculation with all the electrons."}, "notes": ["A Bader charge is not an oxidation state: in a salt it's usually smaller, and in an alloy it also counts how the atoms share the space.", "Our own script averages the atoms' charges, and gives any maximum of the density on a bond between two like atoms of a non-metal or metalloid to those atoms.", "The remaining notes are on the crystal's structure and ground state.", "The gap in r²SCAN is typically 20 to 30% too narrow, by our tests."], "structure": {"cell": {"a": 7.596, "b": 10.992, "c": 8.632, "beta": 107.6}, "sites": [["K", "4e", 0.1715, 0.1799, 0.0739], ["Y", "4e", 0.231, 0.5933, 0.2502], ["P", "4e", 0.1278, 0.6052, 0.8088], ["P", "4e", 0.4448, 0.6455, 0.6937], ["O", "4e", 0.0128, 0.5042, 0.7052], ["O", "4e", 0.0676, 0.7302, 0.7348], ["O", "4e", 0.128, 0.5982, 0.983], ["O", "4e", 0.334, 0.6152, 0.5205], ["O", "4e", 0.3376, 0.582, 0.8093], ["O", "4e", 0.365, 0.0876, 0.7553], ["O", "4e", 0.4584, 0.7196, 0.2341]], "relaxed_in": "r²SCAN", "starting_structure": "a calculated one from the Materials Project"}, "values": {"mean_charges_e": {"K": 0.91, "Y": 2.37, "P": 3.88, "O": -1.58}, "mean_basin_volumes_Å3": {"K": 21.6, "Y": 12.6, "P": 2.8, "O": 17.7}}, "ground_state": {"method": "r²SCAN", "program": "our DFT code", "energy_above_hull_meV_per_atom": 10, "magnetic_order": "none"}, "notes_on_the_results": {"notes": ["The basins leave out 5% of the cell, where the density is under 0.001 electrons per bohr³."]}, "run_times": {"this_property": ["Our DFT code, r²SCAN single point with Bader charges (44 atoms, 60 k-points): 39 s on 16 vCPUs (AMD EPYC)."]}}